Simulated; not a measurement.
{"formula": "HgSe", "space_group": "F-43m", "property": "Bader charges", "method": {"name": "r²SCAN+rVV10, with Bader's analysis of the density", "program": "our DFT code", "known_error": "In our tests on over 100 crystals, our DFT code's and VASP's mean charges of an element differed by 0.01 e in the median, and by about 0.3 e at most, in perchlorates, where our DFT code's match a calculation with all the electrons."}, "notes": ["A Bader charge is not an oxidation state: in a salt it's usually smaller, and in an alloy it also counts how the atoms share the space.", "Our own script averages the atoms' charges, and gives any maximum of the density on a bond between two like atoms of a non-metal or metalloid to those atoms.", "Electrons between the atoms, as in an electride, count as an atom's unless the density has a maximum there.", "The values leave out spin–orbit coupling.", "The remaining notes are on the crystal's structure and ground state.", "A real form can lie above another if it is made at high pressure or temperature. DFT can also misrank two forms, as r²SCAN puts rutile above anatase, and hcp Co above bcc."], "caution": "The crystal's structure or ground state is in some doubt; see the notes after the results.", "structure": {"cell": {"a": 6.144}, "sites": [["Hg", "4a", 0, 0, 0], ["Se", "4c", 0.25, 0.25, 0.25]], "relaxed_in": "r²SCAN+rVV10", "starting_structure": "a measured one from the Crystallography Open Database"}, "values": {"mean_charges_e": {"Hg": 0.43, "Se": -0.43}, "mean_basin_volumes_Å3": {"Hg": 27.3, "Se": 30.7}}, "ground_state": {"method": "r²SCAN+rVV10", "program": "our DFT code", "energy_above_hull_meV_per_atom": 24, "magnetic_order": "none"}, "notes_on_the_results": {"notes": ["The remaining notes are on the crystal's structure and ground state.", "The crystal lies 24 meV per atom above another structure of this formula, one from the Materials Project in space group P3_221.", "The ground state's bands, in r²SCAN+rVV10, touch or overlap only slightly, and that functional can close a real gap."]}, "run_times": {"this_property": ["Our DFT code, r²SCAN+rVV10 single point with Bader charges (2 atoms, 15×15×15 k-mesh): 9 s on 4 vCPUs (AMD EPYC)."]}}